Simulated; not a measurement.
{"formula": "LaScMg4", "space_group": "F-43m", "property": "relaxed structure and formation energy", "method": {"name": "r²SCAN", "program": "dft", "known_error": "On alloys and other crystals with few anions or none in our tests, it missed measured formation enthalpies by 0.05 eV per atom and volumes by 1.5% on average. Its competing phases and elements may have used any of our builds. Put on one zero, their energies agreed within 0.13 meV per atom in nine of ten, but about one magnetic run in fifty ended in another state."}, "notes": ["A learned potential took the relaxation's first steps, and DFT finished it. No distortion of lower symmetry was looked for, except any that an order of spins or orbitals brings, so the crystal may be unstable against one.", "The hull is built from a list of measured and predicted phases of these elements, in the same method. Most of those were relaxed by a learned potential and then loosely by DFT, which in a few left the potential's cell as it was.", "In our tests the cohesive energies of 22 transition metals missed by 0.4 eV per atom on average, and a compound carries its elements' errors in proportion.", "The states at the Fermi level are averaged over about 0.1 eV.", "The formation energy is relative to double hcp La, hcp Sc (ferromagnetic in r²SCAN, unlike the real metal; the moments lower that metal by about 40 meV per Sc atom) and hcp Mg.", "Our list of phases has no other structure of this formula, so none was compared."], "structure": {"cell": {"a": 8.524}, "sites": [["La", "4a", 0, 0, 0], ["Sc", "4c", 0.25, 0.25, 0.25], ["Mg", "16e", 0.6244, 0.6244, 0.6244]], "relaxed_in": "r²SCAN", "before_relaxation": {"source": "a calculated one from the Alexandria database", "space_group": "F-43m", "cell": {"a": 8.52}, "sites": [["La", "4a", 0, 0, 0], ["Sc", "4c", 0.25, 0.25, 0.25], ["Mg", "16e", 0.6244, 0.6244, 0.6244]]}}, "values": {"formation_energy_eV_per_atom": -0.057, "energy_above_hull_meV_per_atom": 57, "cohesive_energy_eV_per_atom": 2.52, "band_gap_eV": 0.0, "states_at_fermi_level_per_eV_per_atom": 0.99, "unenhanced_sommerfeld_coefficient_mJ_per_K2_per_mol_of_atoms": 2.32, "density_g_per_cm3": 3.01, "volume_Å3_per_atom": 25.81, "magnetic_order": "none", "dimensions_of_bonding": 3, "is_polar": false, "nearest_neighbours_Å": {"Mg–Mg": 3.0, "Sc–Mg": 3.53, "La–Mg": 3.54}, "neighbours": {"La": "12 Mg at 3.54 Å and 4 Sc at 3.69 Å", "Sc": "12 Mg at 3.53 Å and 4 La at 3.69 Å", "Mg": "6 Mg (3 at 3.00 and 3 at 3.03 Å), 3 Sc at 3.53 Å and 3 La at 3.54 Å [icosahedron]"}, "lowest_mixture_of_other_formulas": [{"formula": "LaMg3", "space_group": "Fm-3m", "share_of_atoms": 0.667, "formation_energy_eV_per_atom": -0.152, "structure_is_from": "the Materials Project"}, {"formula": "ScMg", "space_group": "Pm-3m", "share_of_atoms": 0.333, "formation_energy_eV_per_atom": -0.039, "structure_is_from": "the Materials Project"}], "energy_above_that_mixture_meV_per_atom": 57}, "notes_on_the_results": {"notes": ["No lower state came from starting with parallel or opposed spins."]}, "run_times": {"relaxation_and_ground_state": ["The learned potential PET-MAD, first guess at the structure, which DFT may not use (6 atoms): 11 s on 4 vCPUs (AMD EPYC).", "r²SCAN single point, 12 runs: from 5 s (6 atoms, 6×6×6 k-mesh, light settings) to 36 s (12 atoms, 108 k-points, spin-polarised, light settings) on 4 vCPUs (AMD EPYC), summing to 2.9 min.", "r²SCAN relaxation (6 atoms, 6×6×6 k-mesh, 4 steps): 9 s on 4 vCPUs (AMD EPYC).", "r²SCAN single point with band energies (6 atoms, 7×7×7 k-mesh, bands at 68 k-points): 11 s on 4 vCPUs (AMD EPYC).", "Together these used 14 vCPU-minutes."]}}